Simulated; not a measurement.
{"fragment": "SiH3CH3", "formula": "SiCH6", "covered_by": "Br*, 8 in the cell, or 6.4 a nm²", "face": "tetragonal WSi₂(112)", "about": "Part of a network of reactions for the thermal atomic layer deposition of WSi2 on itself. The slab was cut from the crystal at rev-vdW-DF2's lattice (a = 3.226, c = 7.858 Å), and is 8.4 Å thick, with its lowest 57% of atoms held and Si outermost. In rev-vdW-DF2 it had the lowest surface energy of 19 endings of 9 low-index faces that aren't polar, each in its smallest cell, at chemical potentials midway between those of the film's equilibria with its two neighbouring solids. In rev-vdW-DF2's tests of this slab with Cl, CO and an adatom, a finer k-mesh than the energies' moved an energy of adsorption by up to 0.005 eV (0.3%), a wider cell (where the site was the same) by 0.04 eV (2.4%), and more held layers by 0.09 eV (5.5%), where the percentages are of those energies' mean size. Its outer atoms shift off their symmetric places, in patterns that lie within 0.02 eV a cell of one another. The film is taken to be this form of the crystal, though it may grow in another, or be amorphous.", "method": "Plane-wave PAW DFT in our DFT code. rev-vdW-DF2 made the structures and vibrations, from starts that learned potentials proposed, and r²SCAN+rVV10, optB88-vdW and RPBE are single points on those structures. optB88-vdW is close kin to rev-vdW-DF2, so their agreement shows little. RPBE has no dispersion, so it binds large fragments too weakly, to the slab and to each other. A star marks what is adsorbed. Energies are electronic, with no zero-point energy unless they say so. PET-MAD ran with D3 dispersion. The slab is W24Si60, with its lowest 48 atoms held, in a cell of 1.24 nm² by 27.5 Å, with a dipole correction. Its k-mesh is 2×2 shifted for structures and 3×3 for energies, which are extrapolated from a Gaussian smearing of 0.2 eV. Each energy had a search for lower electronic states. rev-vdW-DF2's also tested for a magnet, and the other methods have spin only where it found one. In a bond or a structure the slab's atoms are marked (s) and the layer's (l), and z is from the slab's highest atom under the layer alone. Atoms count as bonded within 1.22 times the sum of their covalent radii plus 0.1 Å, and hollows of different stacking aren't told apart. Wavenumbers are with the slab held still, so by the reduced mass the stretch of a bond to one of its atoms is too low, by up to about half where that atom is much the lighter. The layer is held still too, so the stretch of a heavy atom's bond to one of its light atoms can be several times too low. The layer's copies are spectators, and whatever the equation names is added to them. Every structure has that same count, which stay whole on the slab but are arranged anew, and its energy is taken against the layer alone, as its own search arranged it, which needn't be the lowest way. What is added can squeeze the spectators into the rest of a small cell, which can cost more than on a wide face at this coverage. Only a metal atom that is added, bare or in a complex, may bond to spectators, and not if one of its ligands is their like. Any other bond to one counts as another species, and so as another step. Whether such a layer would form, or last at a process's temperature, isn't tested here.", "the_layer_alone_in_rev-vdW-DF2": {"copies_by_their_bonds": {"Br to 1 Si": 6, "Br to 1 Si and 1 W": 2}, "it_rebuilds_the_face": "It moves atoms of the slab by up to about 0.9 Å."}, "known_errors": ["Against 9 binding energies of H, O and small molecules on Ru, Rh and Ir, derived from measurements, the mean absolute error was 0.33 eV (29% of the mean size) in rev-vdW-DF2, 0.49 (43%) in r²SCAN+rVV10, 0.33 (29%) in optB88-vdW and 0.29 (25%) in RPBE. In rev-vdW-DF2, all of them were too strong. RPBE's error is mostly that of NH₃ and two alkanes, which it binds too weakly or not at all. In rev-vdW-DF2, 7 differences between them of over 0.2 eV (0.61 on average) were 25% off, and 100% had the right sign. So rev-vdW-DF2 missed our pass mark (0.2 eV and 25%, with differences under 50% off and 85% right in sign). Trends between faces are barely tested. No measured case had a halogen, a precursor or a large ligand, or was on Mo or a compound.", "That check is of clean faces. Among spectators only two values were checked, water's binding among O on Ru and CO's barrier to burning among O on Rh (with 0.44 of a layer, against the measured 0.5), and the mean absolute error was 0.18 eV (20% of the mean size) in rev-vdW-DF2, 0.33 (37%) in r²SCAN+rVV10, 0.18 (21%) in optB88-vdW and 0.27 (30%) in RPBE. These are too few for a pass.", "A lower arrangement may exist. A fragment that is no step's reactant has seldom had such a start.", "Of 161 random states and tops on covered faces, a search twice as long from another seed found one lower by over 0.1 eV for 29 (18%), by 1.12 eV at most, and only a higher one for 25. It found one for 1 of the 2 that had none.", "In 14 random cases with no spin in the narrower cells, VASP's r²SCAN+rVV10 gave the saddles' heights over their two ends within 0.008 eV of this program's on average (1.0% of their mean size), and 0.04 eV at worst."], "search": "The learned potential PET-MAD relaxed 112 starts, and then 64 changes to the lowest. The starts brought the free molecule down onto the layer or into a hole in it, or took its poses from the clean face, so a lower form may lie behind a barrier. Some were set aside, as one of the slab's atoms left its site (2 starts). Another learned potential relaxed the lowest again. DFT relaxed 4 of the proposed structures.", "reaction": "SiH3CH3(g) → SiH3CH3*", "its_energy_eV": {"covered": {"rev-vdW-DF2": -0.27, "r²SCAN+rVV10": -0.27, "optB88-vdW": -0.37, "RPBE": 0.14, "range": "0.51 eV, 194% of their mean size (0.10 eV without RPBE)", "signs": "differ, but only by RPBE's"}, "clean": {"rev-vdW-DF2": -0.31, "r²SCAN+rVV10": -0.32, "optB88-vdW": -0.38, "RPBE": 0.15}}, "rise_from_the_clean_face_eV": {"rev-vdW-DF2": 0.04, "r²SCAN+rVV10": 0.04, "optB88-vdW": 0.01, "RPBE": -0.01, "range": "0.05 eV, of values near zero (0.03 eV without RPBE)", "signs": "too near zero to tell"}, "in_rev-vdW-DF2": {"bonded": "it lies clear of the slab", "bonded_on_the_clean_face": "no bond to the slab", "bonds_to_the_slab_Å": "none, and the nearest contact is 4.18 Å", "own_bonds_Å": {"C1–H2": 1.1, "C1–H3": 1.1, "C1–H4": 1.1, "C1–Si5": 1.88, "Si5–H6": 1.49, "Si5–H7": 1.5, "Si5–H8": 1.5}, "bader_charge_e": -0.0, "bader_charges_e": {"C1": -0.72, "H2": 0.01, "H3": 0.01, "H4": 0.02, "Si5": 2.66, "H6": -0.66, "H7": -0.67, "H8": -0.67}, "work_function_eV": {"the_layer_alone": 5.37, "with_it": 5.37}, "wavenumbers_cm-1": "32 37 53 59 83 101 206 506 507 683 854 857 911 930 930 1245 1404 1407 2139 2143 2160 2947 3022 3024", "to_the_nearest_spectators_Å": ["H3–Br(l) 3.51", "H2–Br(l) 3.60", "H8–Br(l) 3.64"], "structure_Å": "C1 0.00 0.00 4.33; H2 1.00 0.27 4.70; H3 -0.02 0.16 3.25; H4 -0.72 0.69 4.79; Si5 -0.41 -1.78 4.77; H6 -0.43 -1.97 6.25; H7 -1.75 -2.17 4.23; H8 0.60 -2.72 4.20; Br(l) 0.67 3.44 2.20; Br(l) 3.59 0.40 2.19; Br(l) 0.29 -5.78 2.25"}, "notes_on_the_results": {"doubts": ["SiH3CH3*, with the layer, moves an atom of the slab by about 0.96 Å, so it doesn't simply lie on the face as that was cut."]}, "run_times": ["a search for a fragment's layers with the learned potential PET-MAD (100 atoms): 1,198 s on 16 vCPUs (AMD EPYC).", "anneals by molecular dynamics, and relaxations with a learned potential, and not DFT (92 atoms): 98 s on one shared H100.", "relaxations with a learned potential, and not DFT, 2 runs (92 to 100 atoms): 2 s each on one shared H100.", "rev-vdW-DF2 relaxation of a slab in our DFT code, 8 runs (92 to 100 atoms): 66 to 437 s each on 16 vCPUs (AMD EPYC, Intel Xeon).", "rev-vdW-DF2 single point on a slab in our DFT code, with a search for lower electronic states, 4 runs (92 to 100 atoms): 29 to 335 s each on 16 vCPUs (AMD EPYC, Intel Xeon).", "a search for a fragment's poses with the learned potential PET-MAD (92 atoms): 195 s on 16 vCPUs (AMD EPYC).", "a search for a fragment's poses among spectators with the learned potential PET-MAD (100 atoms): 473 s on 16 vCPUs (Intel Xeon).", "r²SCAN+rVV10 single point on a slab in our DFT code, with a search for lower electronic states, 2 runs (92 to 100 atoms): 124 to 214 s each on 16 vCPUs (AMD EPYC, Intel Xeon).", "optB88-vdW single point on a slab in our DFT code, with a search for lower electronic states, 2 runs (92 to 100 atoms): 58 to 75 s each on 16 vCPUs (AMD EPYC, Intel Xeon).", "RPBE single point on a slab in our DFT code, with a search for lower electronic states, 2 runs (92 to 100 atoms): 48 to 70 s each on 16 vCPUs (Intel Xeon).", "rev-vdW-DF2 force constants of an adsorbate by finite differences in our DFT code, 2 runs (100 atoms): 389 to 609 s each on 16 vCPUs (AMD EPYC, Intel Xeon)."]}